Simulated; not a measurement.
{"step": "Ti(C6H6)2* → Ti(cyclo[CCHCHCHCHCH])(C6H6)* + H*", "abbreviations": {"C6H6": "benzene, C6H6"}, "face": "γ-TiAl(110)", "about": "Part of a network of reactions for the thermal atomic layer deposition of TiAl on itself. The slab was cut from the crystal at rev-vdW-DF2's lattice (a = 2.808, c = 4.064 Å), and is 8.4 Å thick, with its lowest 57% of atoms held and Al outermost. Its indices are those of the usual four-atom cell, whose a is √2 times that one. In rev-vdW-DF2 it had the lowest surface energy, by only 1 to 3%, of 8 endings of 5 low-index faces that aren't polar, each in its smallest cell, at chemical potentials midway between those of the film's equilibria with its two neighbouring solids. In rev-vdW-DF2's tests of this slab with Cl, CO and an adatom, a finer k-mesh than the energies' moved an energy of adsorption by up to 0.02 eV (1.3%), a wider cell (where the site was the same) by 0.02 eV (1.4%), and more held layers by 0.09 eV (6.0%), where the percentages are of those energies' mean size. The film is taken to be this form of the crystal, though it may grow in another, or be amorphous. The clean slab has no moment in rev-vdW-DF2, but r²SCAN+rVV10 has a magnetic state that is 5 meV an atom lower, which isn't used.", "method": "Plane-wave PAW DFT in our DFT code. rev-vdW-DF2 made the structures and vibrations, from starts that learned potentials proposed, and r²SCAN+rVV10, optB88-vdW and RPBE are single points on those structures. optB88-vdW is close kin to rev-vdW-DF2, so their agreement shows little, and RPBE has no dispersion, so it binds large fragments too weakly. A star marks what is adsorbed. Each fragment is alone in its cell on a clean face, where a film that grows is crowded and rough. Energies are electronic, with no zero-point energy unless they say so. The slab is Al64Ti48, with its lowest 64 atoms held, in a cell of 1.83 nm² by 30 Å, with a dipole correction. Its k-mesh is 2×2 shifted for structures and 2×2 shifted for energies, which are extrapolated from a Gaussian smearing of 0.2 eV. Each energy had a search for lower electronic states. rev-vdW-DF2's also tested for a magnet, and the other methods have spin only where it found one. Wavenumbers are with the slab held still, so by the reduced mass the stretch of a bond to one of its atoms is too low, by up to about half where that atom is much the lighter. Reactants and products are each at their lowest found, and apart, from runs that aren't among those timed here. For a metal complex that any cycle doses, a whole silane, H2, O2, O3 and N2O, that is only among the forms in which it lands from the gas. Free molecules and solids were relaxed in rev-vdW-DF2 too, in cells and meshes of their own, and each method has one cutoff for them and the slab. Atoms count as bonded within 1.22 times the sum of their covalent radii plus 0.1 Å, and hollows of different stacking aren't told apart.", "search": "The learned potential PET-MAD began 18 scans and 40 guesses with the bonds half made, and refined the lowest, which it also tried at 24 other places. Another learned potential climbed from 32 copies of the lowest tops. DFT tried 3 of the lowest paths, and a lower one may exist. Moves between sites and conformers are taken to be faster than the step. One calculator jumped between all these structures, which is the likely cause of any warning on its trajectory's energy.", "known_errors": ["Against 15 barriers of small molecules on Ru, Rh, Ir and NiAl, derived from measurements (three are those of functionals that match molecular beams, one of them RPBE), the mean absolute error was 0.41 eV (46% of the mean size) in rev-vdW-DF2, 0.50 (55%) in r²SCAN+rVV10, 0.35 (39%) in optB88-vdW and 0.16 (18%) in RPBE. On average rev-vdW-DF2 put the 7 from the gas 0.56 eV (77%) too low, the 5 splittings on the surface 0.29 eV (31%) too low and the 3 recombinations 0.28 eV (22%) too high. In rev-vdW-DF2, 29 differences between them of over 0.2 eV (0.87 on average) were 58% off, and 86% had the right sign. So rev-vdW-DF2 missed our pass mark (0.2 eV and 25%, with differences under 50% off and 85% right in sign). RPBE met it. Trends between faces are barely tested. No measured case had a halogen, a precursor or a large ligand, or was on Mo or a silicide.", "In all 26 whole reactions that were checked against tabulated enthalpies (of metal halides, carbonyls and RuO₄), all four methods put the way from the gaseous precursor to the film too far uphill, by a mean 1.6 to 1.9 eV a molecule (47% to 57% of the mean size). Their spread doesn't show this error, and how it's shared among the steps is unknown.", "A random 162 steps were searched again on PET-MAD alone, about three times as hard and from another seed. In rev-vdW-DF2 its top was over 0.1 eV lower (about 14% of a typical barrier) in 24, and that much higher in 11. Only 10 of the lower ones were converged saddles that lead to the products, and those were at most 0.5 eV lower.", "As a test of the program alone, VASP made r²SCAN+rVV10 single points on the same structures for 1099 steps of smaller fragments without spin. Its barriers differed from our DFT code's by a mean 0.004 eV (0.6% of their mean size), and by at most 0.03."], "outcome": "The top is a saddle that was converged on DFT's forces, with a negative curvature along its mode. DFT relaxations from its two sides gave the structures before and after it. Those could stop at 0.05 eV/Å, so either may be a shelf and no true minimum.", "top_above_the_reactants_eV": {"rev-vdW-DF2": 0.73, "r²SCAN+rVV10": 0.74, "optB88-vdW": 0.73, "RPBE": 0.86, "range": "0.13 eV, 17% of their mean size (0.01 eV without RPBE)"}, "top_above_the_free_molecule_eV": {"rev-vdW-DF2": 0.0, "r²SCAN+rVV10": -0.01, "optB88-vdW": -0.1, "RPBE": 1.0, "range": "1.10 eV, 396% of their mean size (0.10 eV without RPBE)", "signs": "differ, but only by RPBE's"}, "reaction_energy_eV": {"rev-vdW-DF2": -1.11, "r²SCAN+rVV10": -1.24, "optB88-vdW": -1.12, "RPBE": -0.65, "range": "0.59 eV, 57% of their mean size (0.13 eV without RPBE)", "signs": "agree"}, "rates": {"about": "By transition-state theory, at kT/h over the highest in free energy of the top and the two sides, with no tunnelling, diffusion or count of equivalent paths. Where two fragments meet, a constant is per site, and is to be multiplied by both coverages. The adsorbate's atoms vibrate harmonically on a rigid slab, with imaginary modes and those under 50 cm⁻¹ raised to that, which understates the entropy of what is loosely bound.", "°C": [200, 300, 400], "forward": {"rev-vdW-DF2_zero_point_change_to_the_top_eV": -0.15, "rev-vdW-DF2_prefactor_over_the_top_at_300_°C_per_s": "8.5e+11", "log10_rate_constant_per_s": {"rev-vdW-DF2": [5.7, 6.8, 7.6], "r²SCAN+rVV10": [5.6, 6.7, 7.5], "optB88-vdW": [5.7, 6.8, 7.6], "RPBE": [4.3, 5.7, 6.6], "range": [1.4, 1.1, 1.0], "range_without_RPBE": [0.1, 0.1, 0.1]}}, "backward": {"rev-vdW-DF2_zero_point_change_to_the_top_eV": -0.05, "rev-vdW-DF2_prefactor_over_the_top_at_300_°C_per_s": "4.9e+12", "log10_rate_constant_per_s": {"rev-vdW-DF2": [-6.4, -3.0, -0.7], "r²SCAN+rVV10": [-7.8, -4.2, -1.7], "optB88-vdW": [-6.4, -3.1, -0.7], "RPBE": [-2.8, 0.0, 1.9], "range": [5.0, 4.2, 3.6], "range_without_RPBE": [1.4, 1.2, 1.0]}}, "from_the_gas": {"about": "Of an ideal gas that is trapped at every collision, and then either leaves or takes this step, on 15 sites a nm².", "collisions_per_site_and_s_at_10_Pa": [5700.0, 5100.0, 4700.0], "log10_chance_per_collision": {"rev-vdW-DF2": [-3.9, -3.9, -3.9], "r²SCAN+rVV10": [-3.8, -3.8, -3.8], "optB88-vdW": [-2.8, -3.0, -3.1], "RPBE": [-14.5, -12.7, -11.4], "range": [11.7, 9.7, 8.3], "range_without_RPBE": [1.1, 0.9, 0.8]}}}, "in_rev-vdW-DF2": {"apart": {"Ti(C6H6)2*": "no bond to the slab", "Ti(cyclo[CCHCHCHCHCH])(C6H6)*": "Ti to 4 Al and 1 Ti; C to 1 Al (×2)", "H*": "H to 1 Al and 2 Ti"}, "along_the_path": {"before": {"eV_against_the_top_on_the_structures_mesh": -0.67, "parting_C6–H7_Å": 1.09, "bonded": "no bond to the slab"}, "top": {"eV_against_the_top_on_the_structures_mesh": 0.0, "parting_C6–H7_Å": 1.53, "bonded": "C to 1 Al"}, "after": {"eV_against_the_top_on_the_structures_mesh": -0.68, "parting_C6–H7_Å": 2.65, "bonded": "C to 1 Al; H to 1 Al"}}, "at_the_top": {"bonds_to_the_slab_Å": {"C6–Al(s)": [2.05]}, "own_bonds_Å": {"Ti1–C2": 2.31, "Ti1–C4": 2.27, "C2–C4": 1.41, "Ti1–C6": 2.26, "C4–C6": 1.46, "Ti1–H7": 1.89, "Ti1–C8": 2.27, "C6–C8": 1.44, "Ti1–C10": 2.27, "C8–C10": 1.42, "Ti1–C12": 2.29, "C2–C12": 1.42, "C10–C12": 1.42, "Ti1–C14": 2.35, "Ti1–C16": 2.33, "C14–C16": 1.4, "Ti1–C18": 2.25, "C16–C18": 1.43, "Ti1–C20": 2.32, "C18–C20": 1.43, "Ti1–C22": 2.33, "C20–C22": 1.41, "Ti1–C24": 2.3, "C14–C24": 1.43, "C22–C24": 1.43}, "bader_charge_e": -0.49, "bader_charges_e": {"Ti1": 1.42, "C2": -0.12, "C4": -0.17, "C6": -0.59, "C8": -0.16, "C10": -0.13, "C12": -0.13, "C14": -0.11, "C16": -0.12, "C18": -0.15, "C20": -0.11, "C22": -0.12, "C24": -0.17}, "work_function_eV": {"clean": 4.27, "with_it": 3.39}, "moment_of_the_cell_μB": 0.49, "largest_move_of_a_slab_atom_Å": 0.2, "wavenumbers_cm-1": "866i 37 48 50 71 76 80 130 153 163 241 275 309 358 374 398 400 425 430 512 588 599 603 607 626 649 718 726 750 777 805 816 823 832 865 905 908 929 950 954 974 987 999 1008 1010 1017 1108 1122 1124 1128 1139 1143 1226 1312 1315 1348 1384 1392 1412 1426 1437 1454 1461 1504 3044 3048 3049 3083 3084 3090 3092 3096 3107 3112 3122", "structure_Å": "Ti1 0.00 0.00 3.78; C2 2.17 0.57 4.33; H3 2.52 1.48 4.83; C4 2.03 0.56 2.93; H5 2.25 1.46 2.35; C6 1.53 -0.61 2.22; H7 0.14 -0.05 1.89; C8 1.22 -1.76 3.04; H9 0.84 -2.66 2.55; C10 1.32 -1.72 4.45; H11 1.03 -2.59 5.04; C12 1.79 -0.55 5.11; H13 1.86 -0.52 6.19; C14 -2.24 0.30 3.12; H15 -2.66 0.20 2.12; C16 -2.17 -0.83 3.95; H17 -2.55 -1.79 3.60; C18 -1.55 -0.72 5.24; H19 -1.48 -1.59 5.89; C20 -1.14 0.56 5.71; H21 -0.73 0.66 6.71; C22 -1.19 1.68 4.86; H23 -0.81 2.64 5.21; C24 -1.68 1.55 3.53; H25 -1.71 2.40 2.86; Al(s) 1.80 -0.78 0.20"}}, "notes": ["Ti(C6H6)2* is taken as it lands from the gas, with no full bond from its Ti to the slab. A form with one may be much lower, and may be the one in which it lands on another face.", "Whatever has over nine atoms other than H is in a wider cell than the rest. Each energy is taken against its own cell's clean slab.", "In RPBE the reactant lies above the free molecule at this structure, so that method's rates here mean little."], "doubts": ["Some of these results are doubtful; see the notes after them."], "notes_on_the_results": {"doubts": ["The top has a moment, but r²SCAN+rVV10 would make the whole slab a magnet. So that method ran without spin, and its energy includes rev-vdW-DF2's change with spin, of -0.03 eV.", "The top has a moment in RPBE that differs from rev-vdW-DF2's by over 2 μB, so that energy may include the slab's own magnetism."]}, "run_times": ["a search for a fragment's poses with the learned potential PET-MAD (137 atoms): 1,691 s on 16 vCPUs (Intel Xeon).", "a search for a step's saddles with the learned potential PET-MAD (137 atoms): 2,385 s on 16 vCPUs (AMD EPYC).", "rev-vdW-DF2 search for a saddle and its ends in our DFT code, with the learned potential PET-MAD choosing the steps (137 atoms): 10,375 s on 16 vCPUs (Intel Xeon).", "rev-vdW-DF2 relaxation of a slab in our DFT code (112 atoms): 58 s on 16 vCPUs (AMD EPYC).", "rev-vdW-DF2 single point on a slab in our DFT code, with a search for lower electronic states, 4 runs (112 to 137 atoms): 33 to 777 s each on 16 vCPUs (AMD EPYC, Intel Xeon).", "r²SCAN+rVV10 single point on a slab in our DFT code, with a search for lower electronic states, 2 runs (112 to 137 atoms): 129 to 148 s each on 16 vCPUs (AMD EPYC).", "optB88-vdW single point on a slab in our DFT code, with a search for lower electronic states, 2 runs (112 to 137 atoms): 51 to 786 s each on 16 vCPUs (AMD EPYC).", "RPBE single point on a slab in our DFT code, with a search for lower electronic states, 2 runs (112 to 137 atoms): 94 to 926 s each on 16 vCPUs (AMD EPYC, Intel Xeon).", "searches for saddles and their ends with a learned potential, and not DFT (137 atoms): 23 s on one shared H100.", "rev-vdW-DF2 force constants of an adsorbate by finite differences in our DFT code, 5 runs (137 atoms): 1,714 to 6,146 s each on 16 vCPUs (AMD EPYC, Intel Xeon)."]}